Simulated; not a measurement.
{"formula": "AgCd2(PO4)2", "space_group": "P-1", "property": "effective masses", "method": {"name": "r²SCAN without spin–orbit coupling or phonons, as the bare bands' conductivity masses, averaged over each edge's carriers at 300 K", "program": "The DFT code and BoltzTraP2 26.3.1"}, "notes": ["A carrier's mass is the harmonic mean over directions.", "The distance to the next band is the least at one k-point, among the states within 0.1 eV of the edge.", "The moments are held in their order, which a real crystal may have lost at 300 K. Another order, even of nearly the same energy, can halve or double a heavy mass.", "Values are capped at 50 mₑ. A heavier mass is only rough, and the interpolation's noise can make it far too light.", "The remaining notes are on the crystal's structure and ground state.", "r²SCAN can choose the wrong magnetic order, or give one to a crystal that really has none."], "caution": "Some of these results are doubtful; see the notes after them.", "structure": {"cell": {"a": 5.011, "b": 5.698, "c": 6.777, "alpha": 75.27, "beta": 85.8, "gamma": 68.2}, "sites": [["Ag", "1a", 0, 0, 0], ["Cd", "2i", 0.2951, 0.2737, 0.3121], ["P", "2i", 0.3666, 0.335, 0.7807], ["O", "2i", 0.1817, 0.6129, 0.6725], ["O", "2i", 0.2433, 0.2383, 0.9891], ["O", "2i", 0.3333, 0.6627, 0.1768], ["O", "2i", 0.3923, 0.1431, 0.6488]], "relaxed_in": "r²SCAN", "starting_structure": "a calculated one from the Open Quantum Materials Database"}, "values": {"electron_mass_mₑ": 15, "electron_masses_by_direction_mₑ": {"along a": 5.4, "at 12° from [01−1]": "over 50", "at 17° from [1−1−1]": "over 50"}, "electron_density_of_states_mass_mₑ": 16, "effective_density_of_conduction_states_at_300_K_per_cm3": 1.6e+21, "distance_to_the_next_conduction_band_of_its_spin_eV": 1.95, "hole_mass_mₑ": 4.8, "hole_masses_by_direction_mₑ": {"along a": 1.6, "at 11° from [01−1]": "over 50", "at 19° from [1−1−1]": "over 50"}, "hole_density_of_states_mass_mₑ": 9.2, "effective_density_of_valence_states_at_300_K_per_cm3": 7e+20, "distance_to_the_next_valence_band_of_its_spin_eV": 0.67}, "ground_state": {"method": "r²SCAN", "program": "dft", "energy_above_hull_meV_per_atom": 3, "magnetic_order": "antiferromagnetic"}, "notes_on_the_results": {"notes": ["Electrons: 5.37 mₑ along a, 68 at 12° from [01−1] and 230 at 17° from [1−1−1], with a harmonic mean of 14.6. Their density-of-states mass, with all bands and valleys, is 15.8 mₑ. At the edge's own wavevector, the next band of its spin lies 2.92 eV higher. Among the states within 0.1 eV of the edge, that vertical distance falls to about 1.95 eV.", "Holes: 1.63 mₑ along a, 100 at 11° from [01−1] and 710 at 19° from [1−1−1], with a harmonic mean of 4.81. Their density-of-states mass, with all bands and valleys, is 9.16 mₑ. At the edge's own wavevector, the next band of its spin lies 0.76 eV lower. Among the states within 0.1 eV of the edge, that vertical distance falls to about 0.67 eV.", "The gap of these bands, 0.86 eV, is well under HSE06's, 2.19, so their edges may be other states than the real ones, or have other shapes.", "The magnetic cell is twice as large as the crystal's primitive cell. That folds the bands, so the next band can be the same one, brought from another wavevector.", "The remaining notes are on the crystal's structure and ground state.", "Without a U, the gap in r²SCAN of a compound with moments on an open d shell can be several times too narrow."], "on_the_method": {"known_error": "We have no test on magnets or on bands as narrow as its electrons' and holes', whose masses depend strongly on the functional, and whose real carriers often hop as small polarons."}}, "run_times": {"this_property": ["r²SCAN single point with band energies, 6 runs (26 atoms, 120 k-points, spin-polarised): from 15 s (bands at 1 k-point) to 60 s (bands at 320 k-points) on 16 vCPUs, summing to 3.5 min.", "BoltzTraP2, band interpolation and Boltzmann transport (26 atoms, 4 bands, 482 irreducible k-points): 5 s on 4 vCPUs (Intel Xeon).", "Together these used 56 vCPU-minutes."]}}